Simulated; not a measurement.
{"formula": "GeSi", "space_group": "P6_3mc", "property": "Seebeck coefficient against doping and temperature", "of": {"carriers": "electrons"}, "method": {"name": "Boltzmann equation at a constant relaxation time, on HSE06's bands with spin–orbit coupling, as our own script fitted them to its levels and r²SCAN's", "program": "The DFT code and BoltzTraP2 26.3.1", "known_error": "In our tests on 16 doped crystals with gaps under 1 eV in r²SCAN, it missed 66 measured coefficients by 20 μV/K in the median, and nine in ten by under 70."}, "notes": ["BoltzTraP2 interpolated the bands from 410 k-points that symmetry leaves distinct, and misses further points near the edges by about 1 meV.", "Each mass is that of one parabolic band with as many electrons and the same conductivity or Seebeck coefficient. Those are of the electrons alone, and count the undoped crystal's own among them.", "The values without an axis are for grains of all orientations side by side.", "While one sign of carrier conducts, the coefficient depends on how the relaxation time changes with energy, and not on its length. The second set of values has scattering in proportion to the density of states, which in doped crystals missed measurements by more, nearly always falling short, and sometimes had the wrong sign.", "The highest power factor is sought among the dopings of 10¹⁷ to 10²¹ per cm³ that give the coefficient the carriers' own sign, and leave the Fermi level within 0.5 eV of the gap.", "Doping only moves the Fermi level in the static crystal's bands, which is crude at 10²¹ per cm³. Phonon drag and polarons are left out, and whether the crystal can be so doped or so heated isn't calculated."], "caution": "Some of these results are doubtful; see the notes after them.", "structure": {"cell": {"a": 3.905, "c": 6.454}, "sites": [["Ge", "2b", "1/3", "2/3", 0], ["Si", "2b", "1/3", "2/3", 0.374]], "relaxed_in": "r²SCAN", "starting_structure": "a calculated one from the Materials Project"}, "values": {"net_doping_per_cm3": [1e+18, 1e+19, 1e+20, 1e+21], "seebeck_coefficient_microvolt_per_K": {"300 K": [-588, -392, -210, -67], "600 K": [-686, -488, -293, -114], "900 K": [-637, -534, -338, -149]}, "seebeck_coefficient_with_scattering_by_density_of_states_microvolt_per_K": {"300 K": [-484, -291, -134, -59], "600 K": [-620, -424, -238, -99], "900 K": [-144, -481, -298, -129]}, "seebeck_coefficient_by_axis_microvolt_per_K": {"a": {"300 K": [-582, -386, -207, -68], "600 K": [-686, -488, -294, -116], "900 K": [-644, -535, -339, -150]}, "c": {"300 K": [-617, -419, -223, -60], "600 K": [-688, -490, -292, -107], "900 K": [-609, -529, -333, -142]}}, "conductivity_over_relaxation_time_1e18_per_ohm_m_s": {"300 K": [0.11, 1.1, 10, 95], "600 K": [0.1, 1.0, 9.9, 93], "900 K": [0.11, 0.96, 9.5, 91]}, "conductivity_over_relaxation_time_by_axis_1e18_per_ohm_m_s": {"a": {"300 K": [0.13, 1.3, 13, 110], "600 K": [0.12, 1.2, 12, 110], "900 K": [0.13, 1.2, 11, 110]}, "c": {"300 K": [0.055, 0.56, 6.1, 56], "600 K": [0.058, 0.58, 5.9, 54], "900 K": [0.066, 0.55, 5.5, 51]}}, "undoped_seebeck_coefficient_microvolt_per_K": {"600 K": -262, "900 K": -218}, "undoped_seebeck_coefficient_with_scattering_by_density_of_states_microvolt_per_K": {"600 K": 617, "900 K": 393}, "undoped_seebeck_coefficient_by_axis_microvolt_per_K": {"a": {"600 K": -289, "900 K": -246}, "c": {"600 K": -163, "900 K": -117}}, "undoped_conductivity_over_relaxation_time_1e18_per_ohm_m_s": {"600 K": 0.0014, "900 K": 0.053}, "undoped_conductivity_over_relaxation_time_by_axis_1e18_per_ohm_m_s": {"a": {"600 K": 0.0016, "900 K": 0.062}, "c": {"600 K": 0.00089, "900 K": 0.035}}, "undoped_carriers_of_each_sign_per_cm3": {"600 K": 8100000000000000.0, "900 K": 3.3e+17}, "fermi_level_above_the_conduction_band_bottom_eV": {"300 K": [-0.1, -0.04, 0.03, 0.16], "600 K": [-0.27, -0.15, -0.02, 0.15], "900 K": [-0.45, -0.28, -0.1, 0.13]}, "conductivity_mass_in_electron_masses": {"300 K": [0.27, 0.27, 0.27, 0.3], "600 K": [0.28, 0.28, 0.28, 0.3], "900 K": [0.3, 0.3, 0.3, 0.31]}, "seebeck_mass_in_electron_masses": {"300 K": [2.1, 2.1, 2.2, 2.3], "600 K": [2.2, 2.2, 2.2, 2.1], "900 K": [2.1, 2.1, 2.1, 2.0]}, "highest_power_factor_over_relaxation_time_1e10_W_per_m_K2_s": {"300 K": 56, "600 K": 130, "900 K": 200}, "doping_at_that_power_factor_per_cm3": {"300 K": 3e+20, "600 K": 6e+20, "900 K": 8e+20}, "seebeck_coefficient_at_that_power_factor_microvolt_per_K": {"300 K": -127, "600 K": -154, "900 K": -164}, "gap_of_these_bands_eV": 0.91}, "ground_state": {"method": "r²SCAN", "program": "dft", "energy_above_hull_meV_per_atom": 28, "magnetic_order": "none"}, "notes_on_the_results": {"notes": ["The bands are r²SCAN's, corrected by a fit to HSE06's own levels at 66 k-points. Near the edges the fit misses a point that is left out of it by about 1 meV, on average.", "The bands have a gap of 0.91 eV, against a gap of 0.60 eV in r²SCAN with spin–orbit coupling.", "Within 0.3 eV of their bottom, the conduction bands have minima at M (3 valleys), at a point near k = (0.41, 0, 0.35) (12 valleys, 0.03 eV higher), at Γ (one valley, 0.13 eV higher), at L (3 valleys, in one spin–orbit branch, 0.29 eV higher) and further off at other points. Here k is in the reciprocal axes of the conventional cell. Valleys with a barrier of under 15 meV between them count as one. Where the coupling parts the spins, a valley that is named for a point may lie beside it.", "The undoped crystal's own electrons and holes change the coefficient by 10 μV/K or more up to 10¹⁸ per cm³ at 900 K, and the second set's often at heavier doping and lower temperature too. Those values hang on the gap, and on giving electrons and holes the same relaxation time.", "The undoped values hang on the gap, and the coefficient above all on the assumption that electrons and holes have the same relaxation time. At 600 and 900 K the two sets disagree even in its sign, so the bands alone don't settle it. At 600 K they hold only for a perfect crystal, since a real one's defects can outnumber so few carriers. At 300 K the gap is too wide for the sums to give them.", "The remaining notes are on the crystal's structure and ground state.", "Another structure of this formula, one from the Materials Project in space group P2_1, lies 19 meV per atom below the crystal.", "At its size, the gap in r²SCAN is typically 20 to 40% too narrow, by our tests, and can be under half the real one."]}, "run_times": {"this_property": ["r²SCAN+SOC single point with band energies, 3 runs (4 atoms, 320 k-points): from 13 s (bands at 7 k-points) to 18 s (bands at 56 k-points) on 4 vCPUs, summing to 47 s.", "r²SCAN+SOC single point with band energies, 2 runs (4 atoms, 320 k-points): 10 s (bands at 148 k-points) and 15 s (bands at 245 k-points) on 16 vCPUs (AMD EPYC).", "Gaussian-process model of a hybrid's correction to the bands, 3 runs: 2 s each on 4 vCPUs (Intel Xeon), summing to 6 s.", "HSE06+SOC single point with band energies, 2 runs (4 atoms, 108 k-points, light settings): 68 s (bands at 20 k-points) and 69 s (bands at 28 k-points) on 16 vCPUs (AMD EPYC).", "BoltzTraP2, band interpolation and Boltzmann transport (4 atoms, 12 bands, 410 irreducible k-points): 8 s on 4 vCPUs (Intel Xeon).", "BoltzTraP2, band interpolation and search for valleys (4 atoms, 12 bands, 410 irreducible k-points): 5 s on 4 vCPUs (Intel Xeon).", "Together these used 48 vCPU-minutes."]}}